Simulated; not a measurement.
{"formula": "RbKFe2Se4", "space_group": "C2", "property": "orbital make-up of the electronic states", "method": {"name": "r²SCAN+rVV10, with Löwdin's projections of the states", "program": "our DFT code", "known_error": "In our tests on 61 crystals, our DFT code and VASP agreed within 0.05 eV on a centre and 1 point on a share nine times in ten, but another choice of orbitals often changes a share by 10 to 60% of itself, and typically moves a centre by 0.1 eV, or by 0.3 for an early metal's d and 0.7 for a metal's p."}, "notes": ["Our DFT code projects the states on free atoms' orbitals, made orthogonal by Löwdin's method, and our own script averages over energy, so counts and shares are approximate.", "A shell's centre is the mean energy of the middle 80% of its filled states, over all its element's atoms, and its marks are the means around their 10% and 90% points. Its count includes its share of the bonds, so a formally empty shell has one too.", "Energies are from the valence-band top, and states are counted down to −12 eV, or −17 for Rb 4p, K 3p and Se 4p. A shell may have gaps between its marks, so its centre is a mean and needn't be a level. Weight in a distant band can pull a mark far out, and the centre too.", "The shares of the highest filled and the lowest empty state are means over any states that are degenerate with them. Those within 0.3 eV can differ, since a flatter band nearby can outweigh that state.", "The rest of the states lies in shells that aren't named, such as most elements' outer s, or in no orbital, as between the atoms. Most metals' empty p shells aren't projected on, so their neighbours' counts and shares take in part of that weight.", "These states are calculated without spin–orbit coupling, which would split Rb 4p and Se 4p.", "The remaining notes are on the crystal's structure and ground state.", "Without a U, the gap in r²SCAN+rVV10 of a compound with moments on an open d shell can be several times too narrow.", "r²SCAN+rVV10 can choose the wrong magnetic order, or give one to a crystal that really has none."], "values": {"filled_shells": {"Rb 4p": {"electrons_per_atom": 6.0, "centre_eV": -10.79, "lower_mark_eV": -10.9, "upper_mark_eV": -10.7}, "K 3p": {"electrons_per_atom": 6.0, "centre_eV": -13.92, "lower_mark_eV": -14.0, "upper_mark_eV": -13.8}, "Fe 3d": {"electrons_per_atom": 6.3, "centre_eV": -3.68, "lower_mark_eV": -4.8, "upper_mark_eV": -1.3}, "Se 4p": {"electrons_per_atom": 4.9, "centre_eV": -2.37, "lower_mark_eV": -4.4, "upper_mark_eV": -0.6}}, "shares_within_0.3_eV_of_the_valence_band_top_percent": {"Se 4p": 82, "Fe 3d": 15, "the rest": 3}, "shares_within_0.3_eV_of_the_conduction_band_bottom_percent": {"Fe 3d": 77, "Se 4p": 17, "the rest": 5}, "shares_of_the_highest_filled_state_percent": {"Se 4p": 84, "Fe 3d": 14, "the rest": 2}, "shares_of_the_lowest_empty_state_percent": {"Fe 3d": 86, "Se 4p": 10, "the rest": 5}}, "structure": {"cell": {"a": 7.307, "b": 11.813, "c": 5.662, "beta": 113.3}, "sites": [["Rb", "2a", 0, 0, 0], ["K", "2b", 0, 0.7214, 0.5], ["Fe", "2a", 0, 0.3612, 0], ["Fe", "2b", 0, 0.3552, 0.5], ["Se", "4c", 0.1968, 0.4717, 0.3551], ["Se", "4c", 0.2017, 0.2467, 0.8576]], "relaxed_in": "r²SCAN+rVV10", "starting_structure": "a calculated one from the Open Quantum Materials Database"}, "ground_state": {"method": "r²SCAN+rVV10", "program": "our DFT code", "energy_above_hull_meV_per_atom": 2, "magnetic_order": "ferrimagnetic"}, "notes_on_the_results": {"notes": ["The highest energy at which Rb 4p holds most of the states is −10.70 eV, and the next band begins 5.35 eV above that. The highest energy at which K 3p holds most of the states is −13.85 eV, and the next band begins 0.40 eV above that.", "The remaining notes are on the crystal's structure and ground state.", "Its opposed Fe moments are equal, as in an antiferromagnet, and it counts as ferrimagnetic only because no symmetry relates their sites."]}, "run_times": {"this_property": ["Our DFT code, r²SCAN+rVV10 single point with density of states (8 atoms, 5×5×5 k-mesh, 1,100-point k-mesh for the density of states, spin-polarised): 2.6 min on 16 vCPUs (Intel Xeon)."]}}